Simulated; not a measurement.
{"formula": "ZrTiBi", "space_group": "Cmcm", "property": "electric field gradients and quadrupole couplings", "method": {"name": "r²SCAN", "program": "dft", "known_error": "In our tests on 74 crystals, none a known magnet or with a U, 83 quadrupole couplings lay typically 10% from the measured ones, but small ones can be far off, and in four salts with nearly degenerate d orbitals Fe's Mössbauer splittings were mostly 1.6 to 3 times too large."}, "notes": ["The gradients are for atoms at rest. Vzz is the tensor's principal value of largest size. A coupling is the size of eQVzz/h, for the isotope's tabulated quadrupole moment Q (Stone, IAEA, INDC(NDS)-0833, 2021, and for Bi arXiv:2503.19488). The gradients are calculated with harder PAW data than usual, which can change the gradients at elements other than Bi by about a tenth.", "Spin–orbit coupling is left out, which can move the gradients at and beside Bi. In our tests it moved some heavy elements' by next to nothing, and Bi's in Bi₂Se₃ by over half.", "The gradients are those of the magnetic state, whose order, uneven filling of the orbitals or slight distortion can give a site a gradient or an asymmetry that the structure's symmetry forbids. Where it makes a site's atoms differ, the largest is given. An NQR line leaves out the hyperfine field of that order, which would split it.", "The remaining notes are on the crystal's structure and ground state.", "r²SCAN can give a metal moments that are too large, or that the real one lacks, and can choose the wrong order."], "caution": "Some of these results are doubtful; see the notes after them.", "structure": {"cell": {"a": 3.819, "b": 14.129, "c": 4.785}, "sites": [["Zr", "4c", 0, 0.076, 0.25], ["Ti", "4c", 0, 0.7411, 0.25], ["Bi", "4c", 0, 0.3966, 0.25]], "relaxed_in": "r²SCAN", "starting_structure": "a calculated one from the Alexandria database"}, "values": {"sites": {"Zr": {"Vzz_1e21_V_per_m2": -6.15, "asymmetry": 0.9, "isotope": "91Zr", "quadrupole_coupling_size_MHz": 26.2, "highest_NQR_line_MHz": 7.04}, "Ti": {"Vzz_1e21_V_per_m2": 1.37, "asymmetry": 0.32, "isotope": "49Ti", "quadrupole_coupling_size_MHz": 8.19, "highest_NQR_line_MHz": 1.74}, "Bi": {"Vzz_1e21_V_per_m2": -14.5, "asymmetry": 0.18, "Vzz_axis": "along a", "isotope": "209Bi", "quadrupole_coupling_size_MHz": 148, "highest_NQR_line_MHz": 24.7}}}, "ground_state": {"method": "r²SCAN", "program": "dft", "energy_above_hull_meV_per_atom": 113, "magnetic_order": "ferromagnetic"}, "notes_on_the_results": {"notes": ["By Löwdin's projections, Bi's p orbital along the axis of Vzz holds 1.25 electrons, and the two across it 1.23 each on average. These counts move charge from anions to cations, so they compare only between sites with like neighbours, and to about 0.03 electron. In our tests an imbalance of under 0.2 electron followed the gradient poorly.", "At Zr and Ti, a coarser mesh of k-points may change the gradient by up to a quarter, or by 0.04 × 10²¹ V/m² where it is small.", "Where the asymmetry is near 1, Vzz's sign and axis say little.", "The remaining notes are on the crystal's structure and ground state.", "Another structure of this formula, one built by analogy with a form of ZrTiAs, in space group I4/mmm, lies 103 meV per atom below the crystal."]}, "run_times": {"this_property": ["r²SCAN single point with electric field gradients, 2 runs (6 atoms, spin-polarised, 800 eV cutoff): 62 s (1,512 k-points) and 90 s (3,234 k-points) on 16 vCPUs (AMD EPYC).", "r²SCAN single point (6 atoms, 960 k-points, spin-polarised): 33 s on 16 vCPUs (AMD EPYC).", "Together these used 49 vCPU-minutes."]}}